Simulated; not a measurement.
{"formula": "BaHf2N3", "space_group": "Immm", "property": "optical response and colour of a metal", "method": {"name": "r²SCAN", "program": "dft", "known_error": "In our tests on 21 metals, its reflectance near 633 nm missed the measured one by 4 percentage points in the median, but by 19 to 28 in copper, TiN and AuAl₂, and in an earlier test by 38 in VN."}, "notes": ["The spectrum is that of independent particles, without local fields or spin–orbit coupling. The free electrons' damping isn't calculated, but taken as 0.1 eV. The transitions between bands are smeared by 0.1 eV, and their lifetimes, which would smooth peaks and dips, are left out.", "A reflectance is a flat surface's at normal incidence, and the colour is that of its mirror reflection in daylight. They and ε are means over polarisations. The film is free-standing and has that mean ε, and the sunlight is AM1.5G. The sphere is far smaller than the wavelength, and a value for a range is a mean over photon energy. The dip is the lowest clear local minimum from 390 to 750 nm, and its place is only rough.", "The lowest plasmon is taken as the first energy at which ε₁ rises through zero with an ε₂ under 2, or under 5 if that zero is sharp. The strongest peak of energy loss can lie far higher. Over 8 eV ε₁ often grazes zero, so the plasmon can be many eV wide, and another zero could have counted. Its energy hasn't been tested against measurement."], "structure": {"cell": {"a": 3.714, "b": 4.447, "c": 11.172}, "sites": [["Ba", "2a", 0, 0, 0], ["Hf", "4i", 0, 0, 0.3142], ["N", "2c", 0.5, 0.5, 0], ["N", "4j", 0.5, 0, 0.2142]], "relaxed_in": "r²SCAN", "starting_structure": "a calculated one from the Alexandria database"}, "values": {"unscreened_plasma_energy_of_free_electrons_eV": 3.17, "least_unscreened_plasma_energy_over_polarisations_eV": 2.69, "polarisation_of_plasmon_and_onset": "along a", "lowest_plasmon_eV": 13.22, "interband_onset_eV": null, "reflectance_percent": {"450 nm": 20, "550 nm": 19, "633 nm": 20, "650 nm": 22}, "permittivity_at_633_nm": {"ε1": 3.1, "ε2": 3.9}, "dip_in_reflectance": {"wavelength_nm": 510, "reflectance_percent": 17}, "interband_ε2": {"0.5 eV": 2.4, "0.75 eV": 2.4, "1 eV": 5.1, "1.25 eV": 6.5, "1.5 eV": 8.5, "2 eV": 3.9, "3 eV": 3.3, "5 eV": 6.4}, "colour_CIELAB": {"L*": 50, "a*": 5, "b*": -2, "C*": 5}, "sunlight_absorbed_by_an_opaque_piece_percent": 69, "daylight_through_a_10_nm_film_percent": 70, "width_of_hyperbolic_range_eV": 0.0, "absorption_of_a_small_sphere_in_water_um2_per_um3": {"400 to 700 nm": 12, "700 to 1350 nm": 12}, "mean_interband_ε2_from_800_to_2500_nm": 4.9}, "ground_state": {"method": "r²SCAN", "program": "dft", "energy_above_hull_meV_per_atom": 40, "magnetic_order": "none"}, "notes_on_the_results": {"notes": ["The free electrons' plasma energy is 3.17 eV (3.5 along a, 3.3 along b and 2.7 along c). The plasmon is given for light polarised along a, where the crystal conducts best. That polarisation's ε₁ first rises through zero at 1.51 eV, but with an ε₂ of 5.0 that is too damped to count as a plasmon. The lowest zero that is sharp, or has little loss, is the plasmon at 13.22 eV.", "Up to 8 eV, the mean ε₂ of the transitions between bands has local peaks of 8.7 at 1.5 eV and 7.6 at 5.8 eV. For light polarised along a, the ε₂ of the transitions between bands is already over 1 at 0.3 eV, the lowest energy that is looked at, so no onset is given. A clear window, in which it stays under 1 just above the plasmon, is looked for only where the plasmon lies under 5 eV.", "At 633 nm, by axis, ε is 1.8 + 3.4i along a, 6.2 + 5.7i along b and 1.3 + 2.6i along c. Depending on the polarisation, it reflects 18% along a, 27% along b and 15% along c, a contrast of 12 points.", "Between 0.5 and 5 eV, a small sphere of it in water absorbs with its most prominent peak at 1.82 eV, where its cross-section for each volume is 21 μm² per μm³ and ε is −1.1 + 5.0i for the polarisation that absorbs most. The sphere's plasmon needs ε₁ near −3.5 and a small ε₂.", "From 0.73 eV to 1.50 eV, ε₁ is negative for one polarisation and positive for another, and that is the widest of several such stretches. But to count as hyperbolic it has to be larger in size than ε₂ in both, and no such range is 0.05 eV wide. Within that stretch it comes nearest at 0.83 eV, where ε is −7.1 + 7.2i along a, −2.3 + 3.4i along b and 3.6 + 3.9i along c."]}, "run_times": {"this_property": ["r²SCAN single point with independent-particle optics (6 atoms, 648 k-points, 324-point k-mesh for the optics, 84 bands, k·p interpolation between the k-points): 56 s on 4 vCPUs (AMD EPYC)."]}}